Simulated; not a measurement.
{"formula": "MoTeO6", "space_group": "R-3", "property": "point defect", "of": {"defect": "N on O's site"}, "method": {"name": "r²SCAN supercell at one k-point, searched from several starting structures in PBEsol, corrected for its size, and set against HSE06's band edges", "program": "VASP 6.6.1, with our DFT code for the band edges and the permittivity, and pydefect 0.10.1 for the correction", "known_error": "Twenty-four acceptors' levels were 0.26 eV from measured ones on average, and mostly too deep; formation energies were 0.5 eV off for Schottky and Frenkel pairs, nearly all in halides, and a like calculation of neutral oxygen vacancies was 0.8 eV off."}, "notes": ["Charges from +3 to −1 were calculated, in a supercell of 64 atoms whose images lie 10.1 Å apart. There, at one mean-value k-point, away from Γ, VASP relaxed 19 defect structures with PBEsol, and then, with r²SCAN, the best at each charge that the defect held. A relaxation stops, often at its first step in the second functional, once it is predicted to gain under 4 meV more in the first or 8 meV in the second, and that gain is counted. One that runs out of steps may have up to 50 meV left. The size correction (after Kumagai and Oba) uses a static permittivity of 50 to 61 by axis.", "No charge more positive than +3 was calculated, though it may reach one, so a level may be missing, and the formation energy too high. Only the nearest neighbours are listed, so longer bonds may be left out. In such a compound of Mo, HSE06's gap may be too wide as well as too narrow, and the levels' depths err with it. The edges' error also passes into the formation energies of charged states, and of those with a shallow or localised carrier.", "The remaining notes are on the crystal's structure and ground state.", "The gap in r²SCAN is typically 20 to 30% too narrow, by our tests."], "caution": "Some of these results are doubtful; see the notes after them.", "structure": {"cell": {"a": 5.05, "c": 13.12}, "sites": [["Mo", "3a", 0, 0, 0], ["Te", "3b", 0, 0, 0.5], ["O", "18f", -0.0002, 0.3927, 0.2506]], "relaxed_in": "r²SCAN", "starting_structure": "a calculated one from the Alexandria database"}, "values": {"host_band_gap_eV": 2.87, "stable_charges": null, "transition_levels": [{"charges": "+3/+2", "above_valence_band_eV": 1.86, "below_conduction_band_eV": 1.01}, {"charges": "+2/+1", "above_valence_band_eV": null, "below_conduction_band_eV": null}, {"charges": "+1/-1", "above_valence_band_eV": null, "below_conduction_band_eV": null}], "formation_energy_with_fermi_level_at_valence_band_top_eV": {"+3": -1.17, "+2": 0.69, "+1": null, "-1": 6.61}, "formation_energy_with_fermi_level_in_mid_gap_eV": null, "growth_for_these_energies": {"chemical_potentials_from_elements_at_0_K_eV": {"N": -1.03, "O": -0.45}, "in_equilibrium_with": ["the phases into which the crystal would decompose, in its place", "N₂ gas at 1000 K and 1 bar", "solid TeO₃ from the Materials Project", "solid Te₂O₅ from the Materials Project"]}, "unpaired_electrons": {"+3": 0, "+2": 1, "+1": 0, "-1": 0}}, "ground_state": {"method": "r²SCAN", "program": "our DFT code", "energy_above_hull_meV_per_atom": 56, "magnetic_order": "none"}, "notes_on_the_results": {"notes": ["Aligned by the mean electrostatic potential, HSE06's valence-band top lies 0.76 eV below r²SCAN's, and its conduction-band bottom 0.16 eV above r²SCAN's, whose gap is 1.95 eV with the supercell's settings. These values leave out spin–orbit coupling, which hardly changes the ground state's gap. Unless it is said below, a deep level stays put while those edges move, so its depth changes by that edge's shift.", "At a charge of −1, it has 1 Mo at 1.72 Å and 1 Te at 1.97 Å, where O had 1 Mo at 1.90 Å and 1 Te at 1.91 Å. At a charge of +2, with one unpaired electron and 85% of the atoms' spin on one N and one O, it has 1 O at 1.29 Å, where O had 1 Mo at 1.90 Å and 1 Te at 1.91 Å (of which 1 Mo is now 2.23 Å away and 1 Te is now 2.24 Å away), and lies 0.8 Å off the site, and one O atom has moved 1.0 Å towards the defect's site. At a charge of +3, it has 1 O at 1.21 Å, where O had 1 Mo at 1.90 Å and 1 Te at 1.91 Å (of which 1 Mo is now 2.29 Å away and 1 Te is now 2.30 Å away), and lies 0.7 Å off the site, and one O atom has moved 1.1 Å towards the defect's site.", "At a charge of +1 it or the atoms near it can rearrange, but the best such structure that was found misses being stable by 0.26 eV where it comes nearest: it has 1 O at 1.20 Å, where O had 1 Mo at 1.90 Å and 1 Te at 1.91 Å (of which 1 Mo is now 2.17 Å away and 1 Te is now 2.21 Å away), and one O atom has moved 2.2 Å towards the defect's site.", "By these energies the crystal can't form from O₂ at 1000 K and 1 bar (−1.10 eV for O), so, of the growths that its competing phases allow, the one that needs the least of that gas is taken, whether or not it is the best. These energies put the crystal 56 meV per atom above its competing phases of other formulas, so it is taken as level with them, which narrows the chemical potentials' range or fixes them.", "These further numbers aren't settled. The distortion that traps the electron costs 0.73 eV, so that its light would peak at 1.32 eV.", "The closed shell at a charge of +1 came out unstable beside a stable open one, from whose structure it wasn't started. So a lower form or spin of it may have been missed, and its energy and levels aren't settled.", "These numbers aren't settled, and are only for information. The charges that came out stable are +3, +2 and −1. With the Fermi level at the valence-band top, the formation energy came out at 2.92 eV at a charge of +1 and 4.97 eV at 0. Counted from the valence-band top, the runs put the level (+2/−1) at 1.97 eV. In mid-gap the formation energy came out at 3.14 eV.", "With the Fermi level less than 0.39 eV above the valence-band top its energy is below zero, so it would form until it had pushed the Fermi level back. No growth is in equilibrium with so unstable a crystal. Its own atoms' chemical potentials are on average 0.06 eV higher than those that are used, and one element's may be many times that, which would shift the formation energies, but not the levels."]}, "run_times": {"this_property": ["Our DFT code, r²SCAN single point (8 atoms, 98 k-points): 6 s on 4 vCPUs (Intel Xeon).", "Our DFT code, HSE06 single point with band energies (8 atoms, 98 k-points, bands at 3 k-points): 28 s on 16 vCPUs (Intel Xeon).", "Our DFT code, r²SCAN single point with band energies (8 atoms, 6×6×6 k-mesh, bands at 4 k-points): 7 s on 4 vCPUs (Intel Xeon).", "Our DFT code, r²SCAN DFPT Γ-point phonons, permittivity and Born charges with their ground state (8 atoms, 162 k-points, further k-points of its own for the field's response): 69 s on 16 vCPUs (Intel Xeon).", "pydefect, finite-size charge corrections, 24 runs: 2 to 4 s each on 4 vCPUs, summing to 58 s.", "Its runs, timed or not, include those on the perfect crystal, and any on an element, but not those behind its hull of competing phases."]}}